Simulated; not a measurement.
{"formula": "Na2NHSO3", "space_group": "Pccn", "property": "band gap", "method": {"name": "HSE06, without phonons or spin–orbit coupling, but for the values that name the coupling", "program": "dft", "known_error": "In our tests on crystals other than halides to which it gave 4 to 6 eV, HSE06 missed 14 measured band gaps by 0.4 eV on average, nearly always too narrow, and 28 edges of absorption by as much, either way."}, "structure": {"cell": {"a": 8.1, "b": 16.697, "c": 5.8}, "sites": [["Na", "8e", 0.1088, 0.1686, 0.1347], ["Na", "8e", 0.1912, 0.5287, 0.3426], ["N", "8e", 0.0956, 0.6294, 0.0636], ["H", "8e", 0.18, 0.6713, 0.0144], ["S", "8e", 0.0317, 0.1184, 0.6376], ["O", "8e", 0.0372, 0.5723, 0.6636], ["O", "8e", 0.0943, 0.196, 0.7302], ["O", "8e", 0.1721, 0.073, 0.5385]], "relaxed_in": "r²SCAN", "starting_structure": "a calculated one from the Materials Project"}, "values": {"band_gap_eV": 5.57, "gap_type": "direct", "valence_top_at": "Γ", "conduction_bottom_at": "Γ", "least_direct_gap_eV": 5.57, "band_gap_with_spin_orbit_eV": 5.57}, "ground_state": {"method": "r²SCAN", "program": "dft", "energy_above_hull_meV_per_atom": 90, "band_gap_eV": 4.56, "magnetic_order": "none"}, "notes_on_the_results": {"notes": ["Spin–orbit coupling doesn't change the gap in r²SCAN on this structure, and so is taken not to change HSE06's."]}, "run_times": {"this_property": ["HSE06 single point with band energies (64 atoms, 8 k-points, bands at 4 k-points): 51 s on 32 vCPUs (Intel Xeon).", "r²SCAN+SOC single point with band energies (64 atoms, 12 k-points, with a search for the band edges over many further k-points): 47 s on 16 vCPUs (Intel Xeon).", "Together these used 40 vCPU-minutes.", "Of these, the runs added for a study of the band edges with spin–orbit coupling (methods run: r²SCAN+SOC) used 13 vCPU-minutes.", "A calculation may also rest on runs that weren't added for it."]}}